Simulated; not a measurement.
{"formula": "Ba2Au6AlBi", "space_group": "R-3m", "property": "electric field gradients and quadrupole couplings", "method": {"name": "r²SCAN", "program": "dft", "known_error": "These runs use's own PAW data, which differ from the ground state's."}, "notes": ["Spin–orbit coupling is left out, which can move the gradients at and beside Au and Bi. In our tests it moved some heavy elements' by next to nothing, and Bi's in Bi₂Se₃ by over half."], "structure": {"cell": {"a": 6.806, "c": 38.674}, "sites": [["Ba", "6c", 0, 0, 0.1122], ["Ba", "6c", 0, 0, 0.2787], ["Au", "18h", 0.1352, 0.8648, 0.1922], ["Au", "18h", 0.1401, 0.8599, 0.6415], ["Al", "3a", 0, 0, 0], ["Al", "3b", 0, 0, 0.5], ["Bi", "6c", 0, 0, 0.4221]], "relaxed_in": "r²SCAN", "starting_structure": "a calculated one from the Alexandria database"}, "values": {"sites": {"Ba1": {"Vzz_1e21_V_per_m2": -1.7, "asymmetry": 0.0, "isotope": "137Ba", "quadrupole_coupling_size_MHz": 9.72, "highest_NQR_line_MHz": 4.86}, "Ba2": {"Vzz_1e21_V_per_m2": -5.48, "asymmetry": 0.0, "isotope": "137Ba", "quadrupole_coupling_size_MHz": 31.3, "highest_NQR_line_MHz": 15.6}, "Au1": {"Vzz_1e21_V_per_m2": -19.7, "asymmetry": 0.13, "isotope": "197Au", "quadrupole_coupling_size_MHz": 260, "highest_NQR_line_MHz": 130}, "Au2": {"Vzz_1e21_V_per_m2": -17.8, "asymmetry": 0.33, "isotope": "197Au", "quadrupole_coupling_size_MHz": 236, "highest_NQR_line_MHz": 120}, "Al1": {"Vzz_1e21_V_per_m2": 2.85, "asymmetry": 0.0, "isotope": "27Al", "quadrupole_coupling_size_MHz": 10.1, "highest_NQR_line_MHz": 3.03}, "Al2": {"Vzz_1e21_V_per_m2": 3.0, "asymmetry": 0.0, "isotope": "27Al", "quadrupole_coupling_size_MHz": 10.6, "highest_NQR_line_MHz": 3.19}, "Bi": {"Vzz_1e21_V_per_m2": 44.6, "asymmetry": 0.0, "Vzz_axis": "along c (towards a neighbouring Al)", "isotope": "209Bi", "quadrupole_coupling_size_MHz": 455, "highest_NQR_line_MHz": 75.8}}}, "ground_state": {"method": "r²SCAN", "program": "dft", "energy_above_hull_meV_per_atom": 71, "magnetic_order": "none"}, "notes_on_the_results": {"notes": ["The gradients are for atoms at rest. Vzz is the tensor's principal value of largest size. A coupling is the size of eQVzz/h, for the isotope's tabulated quadrupole moment Q (Stone, IAEA, INDC(NDS)-0833, 2021, and for Bi arXiv:2503.19488). A site's number counts its element's sites in the structure's order.", "By Löwdin's projections in the DFT code, Bi's p orbital along the axis of Vzz holds 1.03 electrons, and the two across it 1.26 each on average. These counts move charge from anions to cations, so they compare only between sites with like neighbours, and to about 0.03 electron. In our tests such counts followed large changes of a gradient, but not always those of about 10%.", "The gradient at Au1 and Au2 is less sure than the known error says. Those of linear gold(I) were 11 to 38% too small, and those of square-planar gold(III) up to 1.9 mm/s off, most of all where the measured one is near zero.", "At Ba1, Ba2, Au1, Au2, Al1 and Al2, a coarser mesh of k-points may change the gradient by up to a quarter, or by 0.04 × 10²¹ V/m² where it is small."]}, "run_times": {"this_property": ["r²SCAN single point with electric field gradients (20 atoms, 400 k-points): 3.4 min on 4 vCPUs (Intel Xeon).", "r²SCAN single point with electric field gradients on a coarser k-mesh as a check (20 atoms, 242 k-points): 56 s on 4 vCPUs (Intel Xeon).", "r²SCAN single point (20 atoms, 242 k-points): 50 s on 16 vCPUs (Intel Xeon).", "Together these used 31 vCPU-minutes."]}}